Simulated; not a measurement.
{"formula": "RbClO3", "space_group": "R3m", "property": "the optical frequencies, with the atoms that move in each", "method": {"name": "lattice dynamics at Γ, starting from the crystal as relaxed in AM05", "program": "VASP 6.6.1", "run_in": "AM05", "as_run": ["VASP calculated the vibrations at Γ from displacements in AM05, for the relaxed crystal."], "in_general": "The harmonic frequencies at the zone centre of the primitive cell are calculated in the ground state's own method and magnetic order, for a metal or an insulator. They leave out the longitudinal shift, anharmonicity and the rest of the zone, so they can't show that a crystal is stable. Against 15 or more crystals' measurements, r²SCAN's and HSE06's highest frequency was typically 2 or 3% off, more if soft. Our DFT code gives the force constants, or VASP the forces on displaced atoms, from which our own scripts take them. The scripts impose the crystal's symmetry and the acoustic sum rule, and find the modes."}, "notes": ["VASP calculated the vibrations at Γ from displacements in AM05, for the relaxed crystal."], "structure": {"cell": {"a": 5.985, "c": 9.646}, "sites": [["Rb", "3a", 0, 0, 0], ["Cl", "3a", 0, 0, 0.4945], ["O", "9b", 0.1342, 0.8658, 0.4363]], "relaxed_in": "AM05", "starting_structure": "a measured one from the Crystallography Open Database"}, "values": {"lowest_optical_vibration_at_Γ_in_cm⁻¹": 72, "highest_vibration_at_Γ_without_the_longitudinal_shift_in_cm⁻¹": 938}, "notes_on_the_results": {"notes": ["Optical vibrations at Γ in cm⁻¹, each with the element that has the largest share of its kinetic energy: 72 (49% Rb), 73 (100% O), 80 (×2, 49% Rb), 111 (×2, 95% O), 459 (×2, 87% O), 589 (70% O), 927 (73% O), 938 (×2, 61% O). In a polar crystal these are the transverse frequencies.", "Each element's frequency in cm⁻¹, if one of its atoms moved in every primitive cell, all in step, with the other atoms held, as a root mean square over sites and directions: Rb 55, Cl 602 and O 510. The root mean square of all the frequencies at Γ, with the three acoustic ones as zero, is 479 cm⁻¹."]}, "run_times": {"this_calculation": ["VASP, AM05 forces in one displaced cell for Γ phonons, 8 runs (5 atoms, 108 k-points): 18 to 31 s each on 16 vCPUs, summing to 3.3 min."]}}